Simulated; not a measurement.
{"title": "the first reaction of H₂O₂ near the Si–Si dimer bond of (*Ge)(*Si)(*SiH)SiH, on Si(100)-(2×1), with one H on each dimer atom", "sort": "an etchant's first reaction at a bond", "process": "chemical etching, by neutral molecules or atoms in a vacuum, with no ions, light or solvent", "equation": "the surface + H₂O₂(g) → H₂O (near the surface, with no covalent bond to it) + O (on the site's own Si49 and its neighbour Si52), with the surface's Si49–Si52 (the named bond) parted", "notation": "A star marks an atom that is bound to the rest of the solid, a dot a dangling bond, and (g) one molecule or atom in the gas.", "surface": "Si(100)-(2×1), with one H on each dimer atom. Ge took the place of one of the Si atoms that bind the reacting atom to the solid.", "molecules": ["H₂O₂, hydrogen peroxide"], "method": {"slab": "The slab was cut from the bulk crystal, with 7 atomic layers and an H-capped back. The lowest 2 layers and their H are held. For this record DFT relaxed all but the 32 held atoms of the slab's 80 (GeSi₅₅H₂₄), in a periodic cell of 10.87 by 10.87 Å at 90° (1.18 nm²) that is 25 Å high.", "dft": "Plane-wave PAW DFT, with a cutoff of 540 eV (around which the plane waves fade out), a 2×2 mesh of k-points shifted from Γ by 0.5 and 0.5 of a step, Gaussian smearing of 0.01 eV and a dipole correction. Each gas is one molecule in a box, at the same cutoff. Structures were converged on r²SCAN+rVV10's own forces, to 0.03 eV/Å unless a doubt says otherwise, by our optimiser, in which a learned potential only chooses the next point. Each energy is then a single point with a search for lower electronic states, magnetic ones included. The values in HSE06-D3(BJ), rev-vdW-DF2 and RPBE are such single points on r²SCAN+rVV10's structures, and not those methods' own minima or saddles. RPBE has no dispersion term, so can put a state that dispersion binds, as it does a large adsorbed molecule, far too high.", "search": "Paths were searched with the potential PET-MAD (PET-MAD-S 1.6, learned from r²SCAN without spin), with D3(BJ) added. From 3 choices of reacting atoms it relaxed 176 poses with the bonds half made, tried to climb from 27 of them to saddles, and drove the bonds from 10 other starts, and found 25 paths, repeats included. The choices were of these sorts: end on; side on. 6 of the lowest paths were then tried in DFT. The record gives one that runs downhill from the gas if there is one, and otherwise the lowest, preferring those without side reactions. Each saddle has a negative curvature in DFT, and was followed down on both sides. A lower path, or another reaction altogether, may exist. Any barrier between the gas and the path's start wasn't searched for in DFT. Beside those counts, a second search from 40 new starts, with another learned potential, offered DFT no further path. Paths that begin after some other reaction were refused. DFT also relaxed an adsorbed form that an earlier search had met on this surface, for this step or another. That gave the adsorbed complex.", "clusters": "A value “on a cluster” is the slab's in HSE06-D3(BJ), plus the named method's less HSE06-D3(BJ)'s on H16GeO2Si8, which is cut from each structure around the reacting atoms, with H on its 12 cut bonds. A gas is its own cluster. Those runs are the DFT code's, all-electron and scalar-relativistic, with the functionals in x2c-TZVPPall with added diffuse functions, and with no counterpoise correction. CCSD(T) is on restricted Hartree–Fock orbitals, with a frozen core and frozen natural orbitals, in x2c-TZVPPall, and MP2 adds the step to x2c-QZVPPall with diffuse functions, without extrapolating. Whatever the cluster leaves out, such as most of a molecule's binding by dispersion, stays the hybrid's. As a test of the cut, the change from r²SCAN+rVV10 to HSE06-D3(BJ) in the barrier differs by 0.01 eV between cluster and slab, or 1% of that value.", "zero_point_terms": "They are harmonic, from the vibrations of 10 atoms at and around the reacting bonds, with all the others held.", "warnings": "The optimiser's points go through the program's interface for dynamics, which can warn of a trajectory's energy whenever the search jumps to an unrelated structure. A real change of electronic state at a given structure shows against its single point, and is then listed as a doubt."}, "known_errors": ["Where 17 saddles from the same search were set against experiments, mostly for small molecules on silicon and metals, r²SCAN+rVV10's energy from the gas was off by 0.38 eV on average (70% of their mean size), and too low in 16. Against seven measured activation energies of eliminations from silanes, halodisilanes and germanes in the gas, r²SCAN+rVV10 with zero-point terms was off by 0.18 eV on average (8%), and missed our mark on the changes between like reactions (0.28 eV off, or about 100% of their mean size). On those molecules ωB97M-V (7%) and CCSD(T) (5%) met our marks. The highest step of one atom's removal didn't predict the measured activation energies of eight whole etches of Si and SiO₂, and missed our mark. Three of those, all by halogens or their atoms, had a stage for which no path to a stable product was found, and the other five were off by 0.8 eV on average (about 80%).", "In a random 44 steps with a whole barrier, a harder search from another seed moved that by a mean 0.04 eV (3%), and lowered no highest saddle by over 0.05 eV, but in two it found only a barrier 0.3 or 0.5 eV (5 or 48%) higher. Of eight with a partial or stray path, it lowered one by 1.05 eV (75% of those barriers' mean). Of 11 with no barrier, it gave a saddle in one. ", "Energies are electronic ones, extrapolated to no smearing, with no zero-point, thermal or entropy terms and no spin–orbit coupling. They hold for this slab and coverage, and the slab's size wasn't varied for this case.", "Only this bond was searched, so the etchant may react more easily at another. "], "doubts": ["This is the flat monohydride, whereas a wafer that was last cleaned in HF is rougher and richer in H.", "Some of these results are doubtful; see the notes after them."], "reacting_bonds": {"mechanism_searched": "A search for the cleavage of just this bond found no path from the whole etchant and surface. So this one asked only for one O–O bond's parting beside it, and the equation tells what followed.", "how_the_search_began": "end on", "bonds_to_break": ["O81–O82"], "pairs_that_the_search_drew_together": ["Si49–O81"]}, "outcome": "One saddle was found on the path.", "values": [{"quantity": "barrier", "definition": "The energy of the saddle less that of the adsorbed complex. The path itself starts 0.07 eV above the latter, and no barrier between those two was calculated.", "eV": {"r²SCAN+rVV10": 0.8, "CCSD(T) on a cluster": 1.17, "HSE06-D3(BJ)": 1.18, "rev-vdW-DF2": 0.63, "RPBE": 0.69, "ωB97M-V on a cluster": 1.41}, "agreement": "The slab's 3 methods with dispersion span 0.55 eV, or 69% of r²SCAN+rVV10's value.", "zero_point_term_to_add_eV": {"r²SCAN+rVV10": -0.05}}, {"quantity": "saddle's energy from the gas", "definition": "The energy of the saddle less that of the reactants apart. It's negative where the saddle lies below the gas's level.", "eV": {"r²SCAN+rVV10": 0.49, "CCSD(T) on a cluster": 0.9, "HSE06-D3(BJ)": 0.91, "rev-vdW-DF2": 0.36, "RPBE": 0.83, "ωB97M-V on a cluster": 1.14}, "agreement": "The slab's 3 methods with dispersion agree on the sign, and span 0.55 eV, or 112% of r²SCAN+rVV10's value. RPBE, without dispersion, has the same sign as r²SCAN+rVV10.", "zero_point_term_to_add_eV": {"r²SCAN+rVV10": -0.02}}, {"quantity": "reverse barrier", "definition": "The energy of the saddle less that of the path's end.", "eV": {"r²SCAN+rVV10": 5.91, "CCSD(T) on a cluster": 6.43, "HSE06-D3(BJ)": 6.16, "rev-vdW-DF2": 5.47, "RPBE": 5.36, "ωB97M-V on a cluster": 6.65}, "agreement": "The slab's 3 methods with dispersion span 0.69 eV, or 12% of r²SCAN+rVV10's value.", "zero_point_term_to_add_eV": {"r²SCAN+rVV10": -0.06}}, {"quantity": "largest rise", "definition": "Each method's own largest rise from one state to a later one, between the reactants and the products, among the states that it calculated. In r²SCAN+rVV10 it's from the adsorbed complex to the saddle.", "eV": {"r²SCAN+rVV10": 0.8, "CCSD(T) on a cluster": 1.17, "HSE06-D3(BJ)": 1.18, "rev-vdW-DF2": 0.63, "RPBE": 0.83, "ωB97M-V on a cluster": 1.41}, "agreement": "The slab's 3 methods with dispersion span 0.55 eV, or 69% of r²SCAN+rVV10's value.", "zero_point_term_to_add_eV": {"r²SCAN+rVV10": -0.05}}, {"quantity": "adsorption energy", "definition": "The energy of the adsorbed complex less that of the reactants apart. It's negative where the gas binds, before it reacts. Only places near the reacting sites were searched.", "eV": {"r²SCAN+rVV10": -0.31, "CCSD(T) on a cluster": -0.27, "HSE06-D3(BJ)": -0.27, "rev-vdW-DF2": -0.27, "RPBE": 0.14, "ωB97M-V on a cluster": -0.27}, "agreement": "The slab's 3 methods with dispersion agree on the sign, and span 0.04 eV, or 13% of r²SCAN+rVV10's value. RPBE, without dispersion, has the opposite sign to r²SCAN+rVV10.", "zero_point_term_to_add_eV": {"r²SCAN+rVV10": 0.03}}, {"quantity": "reaction energy", "definition": "The energy of the path's end less that of the reactants apart. It's negative where the step releases energy. The product is the minimum in which this path ends, and may not be the lowest.", "eV": {"r²SCAN+rVV10": -5.42, "CCSD(T) on a cluster": -5.53, "HSE06-D3(BJ)": -5.25, "rev-vdW-DF2": -5.11, "RPBE": -4.53, "ωB97M-V on a cluster": -5.52}, "agreement": "The slab's 3 methods with dispersion agree on the sign, and span 0.31 eV, or 6% of r²SCAN+rVV10's value. RPBE, without dispersion, has the same sign as r²SCAN+rVV10.", "zero_point_term_to_add_eV": {"r²SCAN+rVV10": 0.05}}], "rate_constants": {"about": "log₁₀ of rates in s⁻¹ over one saddle at one site, by harmonic transition-state theory. Each takes its method's energies, and r²SCAN+rVV10's quantum vibrations of the atoms that the zero-point terms cover, with those under 50 cm⁻¹ raised to that. The spread is that of the methods with dispersion. It isn't the whole error, since tunnelling, other paths, anharmonic motion and the other atoms' entropy are left out. None is given where a barrier is too low for the theory, or from a molecule that the method binds by under 3kT. They haven't been checked against measurements, and aren't rates of growth or etching.", "tables": [{"of": "From the gas over the saddle. It's for a free site and an ideal gas at 1 Torr, and holds while adsorbed molecules mostly desorb again. None is given where they would mostly fill the site.", "rates": [{"celsius": 25, "log10_per_second": {"r²SCAN+rVV10": -6.1, "CCSD(T) on a cluster": -13.0, "HSE06-D3(BJ)": -13.2, "rev-vdW-DF2": -3.8, "RPBE": -11.7, "ωB97M-V on a cluster": -17.0}, "spread_in_decades": 13.2}, {"celsius": 250, "log10_per_second": {"r²SCAN+rVV10": -2.4, "CCSD(T) on a cluster": -6.3, "HSE06-D3(BJ)": -6.4, "rev-vdW-DF2": -1.1, "RPBE": -5.6, "ωB97M-V on a cluster": -8.6}, "spread_in_decades": 7.5}, {"celsius": 600, "log10_per_second": {"r²SCAN+rVV10": -0.2, "CCSD(T) on a cluster": -2.5, "HSE06-D3(BJ)": -2.6, "rev-vdW-DF2": 0.6, "RPBE": -2.1, "ωB97M-V on a cluster": -3.9}, "spread_in_decades": 4.5}]}, {"of": "From the adsorbed complex over the saddle. The molecule can desorb instead, so this doesn't rank gases by how readily they react.", "rates": [{"celsius": 25, "log10_per_second": {"r²SCAN+rVV10": -0.5, "CCSD(T) on a cluster": -6.7, "HSE06-D3(BJ)": -6.8, "rev-vdW-DF2": 2.4, "RPBE": null, "ωB97M-V on a cluster": -10.7}, "spread_in_decades": 13.1}, {"celsius": 250, "log10_per_second": {"r²SCAN+rVV10": 5.0, "CCSD(T) on a cluster": 1.5, "HSE06-D3(BJ)": 1.4, "rev-vdW-DF2": 6.7, "RPBE": null, "ωB97M-V on a cluster": -0.8}, "spread_in_decades": 7.5}, {"celsius": 600, "log10_per_second": {"r²SCAN+rVV10": 8.0, "CCSD(T) on a cluster": 5.9, "HSE06-D3(BJ)": 5.9, "rev-vdW-DF2": 9.0, "RPBE": null, "ωB97M-V on a cluster": 4.5}, "spread_in_decades": 4.5}]}, {"of": "Backwards from the path's end over the saddle.", "rates": [{"celsius": 25, "log10_per_second": {"r²SCAN+rVV10": -86.8, "CCSD(T) on a cluster": -95.6, "HSE06-D3(BJ)": -91.0, "rev-vdW-DF2": -79.3, "RPBE": -77.4, "ωB97M-V on a cluster": -99.3}, "spread_in_decades": 20.0}, {"celsius": 250, "log10_per_second": {"r²SCAN+rVV10": -44.2, "CCSD(T) on a cluster": -49.2, "HSE06-D3(BJ)": -46.6, "rev-vdW-DF2": -39.9, "RPBE": -38.8, "ωB97M-V on a cluster": -51.3}, "spread_in_decades": 11.4}, {"celsius": 600, "log10_per_second": {"r²SCAN+rVV10": -21.5, "CCSD(T) on a cluster": -24.5, "HSE06-D3(BJ)": -22.9, "rev-vdW-DF2": -19.0, "RPBE": -18.3, "ωB97M-V on a cluster": -25.8}, "spread_in_decades": 6.8}]}]}, "states": {"about": "All of these are r²SCAN+rVV10's, unless a key names another method. An atom's number is its place in the cell, and a bonded neighbour is any atom within about 1.3 times the sum of the covalent radii, which at a saddle can be a mere contact. Energies count from the surface before the step, with any arriving gas far away. An imaginary wavenumber is from DFT's curvature along a direction that the optimiser's model gave, so its size is a lower limit. Stiff vibrations are the harmonic ones above 1300 cm⁻¹, of the atoms around the reacting bonds alone. Bader's charges are left out where their basins were doubtful, and on a slab with covalent bonds between like atoms, where their signs can mislead. Löwdin's are on another scale, and are too positive by the electrons that their orbitals miss, as their mean shows. A slab's gap and edges are those of the whole thin slab at its k-points, surface states and underside included, so they aren't the material's own. Those points omit Γ, so they can overstate even the slab's gap, and serve only to compare states. Where a molecule has no bound empty level, its LUMO is a state of its box. The dipole is the whole cell's, and is positive where its positive end is on top.", "in_order": [{"state": "the surface before the step", "is": "a minimum", "stiff_vibrations_per_cm": [2155, 2163], "bonded_neighbours_Å": {"Si49": "H73 1.49, Si41 2.35, Si52 2.41, Ge48 2.39"}, "loewdin_charges_e": {"Si49": 0.18, "mean of all atoms": 0.04}, "gap_eV": {"r²SCAN+rVV10": 1.68, "HSE06-D3(BJ)": 2.11}, "band_edges_from_the_vacuum_eV": {"r²SCAN+rVV10": {"highest_filled": -5.23, "lowest_empty": -3.54}, "HSE06-D3(BJ)": {"highest_filled": -5.47, "lowest_empty": -3.36}}, "dipole_e_Å": 0.04}, {"state": "the arriving gas", "is": "a molecule of H₂O₂", "lengths_Å": {"O81–O82": 1.45}, "stiff_vibrations_per_cm": [1335, 1441, 3755, 3759], "bonded_neighbours_Å": {"O81": "H83 0.97, O82 1.45", "O82": "H84 0.97, O81 1.45"}, "loewdin_charges_e": {"O81": -0.36, "O82": -0.36, "mean of all atoms": 0.04}, "homo_lumo_gap_eV": {"r²SCAN+rVV10": 5.96, "HSE06-D3(BJ)": 7.36}}, {"state": "the adsorbed complex", "is": "a minimum off the path, the lowest that was found with the gas whole, which may lie at another site", "energy_eV": -0.31, "lengths_Å": {"O81–O82": 1.45, "H83–H77": 1.82, "H84–H80": 1.97}, "stiff_vibrations_per_cm": [1356, 1424, 2155, 2179, 3640, 3662], "bonded_neighbours_Å": {"H77": "Si53 1.50", "H80": "Si56 1.50", "O81": "H83 0.97, O82 1.45", "O82": "H84 0.97, O81 1.45", "H83": "O81 0.97", "H84": "O82 0.97"}, "loewdin_charges_e": {"H77": -0.09, "H80": -0.07, "O81": -0.34, "O82": -0.35, "H83": 0.42, "H84": 0.42, "mean of all atoms": 0.04}, "gap_eV": {"r²SCAN+rVV10": 1.68, "HSE06-D3(BJ)": 2.11}, "dipole_e_Å": -0.04}, {"state": "the path's start", "is": "a minimum", "energy_eV": -0.24, "lengths_Å": {"O81–O82": 1.45, "Si49–O81": 3.3}}, {"state": "the saddle", "is": "a saddle", "energy_eV": 0.49, "lengths_Å": {"O81–O82": 1.72, "Si49–O81": 1.98}, "imaginary_wavenumber_per_cm": 389, "stiff_vibrations_per_cm": [2123, 2133, 3706, 3738], "bonded_neighbours_Å": {"Si49": "H73 1.49, O81 1.98, Si41 2.36, Si52 2.60, Ge48 2.46", "O81": "H83 0.97, Si49 1.98", "O82": "H84 0.97"}, "loewdin_charges_e": {"Si49": 0.4, "O81": -0.42, "O82": -0.47, "mean of all atoms": 0.04}, "gap_eV": {"r²SCAN+rVV10": 1.09, "HSE06-D3(BJ)": 1.63}, "dipole_e_Å": -0.07}, {"state": "the path's end", "is": "a minimum", "energy_eV": -5.42, "lengths_Å": {"O81–O82": 2.85, "Si49–O81": 1.67}, "stiff_vibrations_per_cm": [1625, 2165, 2179, 3720, 3883], "bonded_neighbours_Å": {"Si49": "H73 1.49, O81 1.67, Si41 2.35, Ge48 2.38", "O81": "Si49 1.67, Si52 1.67", "O82": "H84 0.96, H83 0.97"}, "loewdin_charges_e": {"Si49": 0.74, "O81": -0.79, "O82": -0.73, "mean of all atoms": 0.04}, "gap_eV": {"r²SCAN+rVV10": 1.68, "HSE06-D3(BJ)": 2.12}, "dipole_e_Å": 0.15, "other_bonds_since_the_reactants": "Si52–O81 and O82–H83 formed, and Si49–Si52 and O81–H83 parted"}]}, "structures": {"about": "Positions in Å of the reacting groups and the atoms that hold them, with the vacuum along +z. The minima and saddles are r²SCAN+rVV10's. The slab is periodic in its plane, so two bonded atoms may be printed a cell apart.", "the path's start": "Si41 4.15 6.71 13.74; Ge48 1.43 4.02 13.75; Si49 3.25 4.93 15.00; Si52 4.93 3.22 14.96; H73 2.84 5.32 16.38; O81 5.41 5.27 17.47; O82 5.20 6.35 18.42; H83 6.32 5.01 17.68; H84 5.26 7.11 17.82", "the saddle": "Si41 4.14 6.73 13.77; Ge48 1.50 4.02 13.75; Si49 3.22 5.06 15.17; Si52 4.97 3.15 14.95; H73 2.26 5.54 16.22; O81 4.61 5.11 16.58; O82 4.66 6.17 17.93; H83 4.49 4.35 17.17; H84 5.26 6.81 17.51", "the path's end": "Si41 4.15 6.76 13.74; Ge48 1.39 4.03 13.75; Si49 3.00 5.19 15.06; Si52 5.18 2.97 15.03; H73 2.38 5.81 16.27; O81 4.07 4.06 15.65; O82 5.45 5.50 17.68; H83 4.88 4.83 17.27; H84 5.57 5.21 18.58"}, "notes_on_the_results": {"doubts": ["By the path's end, Si49–Si52 and O81–H83 parted too. The search didn't ask for that, and the energies include it."]}, "run_times": ["r²SCAN+rVV10 relaxation, with the learned potential PET-MAD choosing the steps, 14 runs (80 to 84 atoms): 33 to 264 s each on 16 vCPUs (AMD EPYC, AMD EPYC 9755, Intel Xeon).", "r²SCAN+rVV10 single point, with a search for lower electronic states, 17 runs (80 to 84 atoms): 48 to 188 s each on 16 vCPUs (AMD EPYC, Intel Xeon, Intel Xeon 6975P-C).", "search for the step's paths with the learned potential PET-MAD and D3(BJ), 2 runs (84 atoms): 1,469 to 4,007 s each on 16 vCPUs (AMD EPYC).", "starts for a second search with the learned potential PET-MAD and D3(BJ), 2 runs (84 atoms): 160 to 383 s each on 8 vCPUs (AMD EPYC, Intel Xeon).", "searches for saddles and their ends with a learned potential, and not DFT, 2 runs (84 atoms): 123 to 220 s each on one shared H100.", "r²SCAN+rVV10 relaxation of a molecule in the DFT code, with the learned potential PET-MAD choosing the steps (4 atoms): 34 s on 8 vCPUs (Intel Xeon).", "r²SCAN+rVV10 single point of a molecule in the DFT code, with a search for lower electronic states (4 atoms): 22 s on 8 vCPUs (AMD EPYC).", "r²SCAN+rVV10 search for saddles and their ends in the DFT code, with the learned potential PET-MAD choosing the steps, 2 runs (84 atoms): 866 to 1,062 s each on 16 vCPUs (AMD EPYC).", "search for the lowest product with the learned potential PET-MAD and D3(BJ) (84 atoms): 458 s on 16 vCPUs (AMD EPYC).", "rev-vdW-DF2 single point of a molecule in the DFT code, with a search for lower electronic states (4 atoms): 14 s on 8 vCPUs (AMD EPYC).", "RPBE single point of a molecule in the DFT code, with a search for lower electronic states (4 atoms): 11 s on 8 vCPUs (AMD EPYC).", "HSE06-D3(BJ) single point of a molecule in the DFT code, with a search for lower electronic states (4 atoms): 21 s on 8 vCPUs (AMD EPYC).", "ωB97M-V single point of a molecule in the DFT code, with a search for lower electronic states (4 atoms): 61 s on 8 vCPUs (AMD EPYC).", "rev-vdW-DF2 single point, with a search for lower electronic states, 3 runs (80 to 84 atoms): 42 to 91 s each on 16 vCPUs (AMD EPYC, AMD EPYC 9755, Intel Xeon).", "RPBE single point, with a search for lower electronic states, 3 runs (80 to 84 atoms): 23 to 50 s each on 16 vCPUs (AMD EPYC, Intel Xeon 6975P-C).", "HSE06-D3(BJ) single point, with a search for lower electronic states, 2 runs (80 to 84 atoms): 13 to 18 s each on one H200.", "ωB97M-V single point, with a search for lower electronic states, 2 runs (80 to 84 atoms): 32 to 34 s each on one H200.", "r²SCAN+rVV10 force constants by finite differences in the DFT code, 7 runs (80 to 84 atoms): 316 to 1,073 s each on 16 vCPUs (AMD EPYC, AMD EPYC 9755, Intel Xeon).", "r²SCAN+rVV10 force constants by finite differences in the DFT code (4 atoms): 80 s on 8 vCPUs (AMD EPYC).", "HSE06-D3(BJ) single point, with a search for lower electronic states (84 atoms): 18 s on one H100.", "ωB97M-V single point, with a search for lower electronic states (84 atoms): 39 s on one H100.", "rev-vdW-DF2 single points on 3 structures in the DFT code, with a search for lower electronic states (84 atoms): 261 s on 16 vCPUs (AMD EPYC 9755).", "RPBE single points on 3 structures in the DFT code, with a search for lower electronic states (84 atoms): 203 s on 16 vCPUs (AMD EPYC 9755).", "HSE06-D3(BJ) single points on 3 structures in the DFT code, with a search for lower electronic states (84 atoms): 55 s on one H100.", "single points of a molecule or a capped cluster in HSE06-D3(BJ), ωB97M-V, r²SCAN+rVV10, in a triple-zeta basis, in the DFT code, 5 runs (4 to 27 atoms): 7 to 52 s each on 8 vCPUs (AMD EPYC).", "CCSD(T) of a molecule or a capped cluster in a triple-zeta basis, with MP2 in a quadruple-zeta one, in the DFT code, 4 runs (23 to 27 atoms): 80 to 270 s each on 32 vCPUs (AMD EPYC, AMD EPYC 9755, Intel Xeon).", "CCSD(T) of a molecule or a capped cluster in a triple-zeta basis, with MP2 in a quadruple-zeta one, in the DFT code (4 atoms): 7 s on 8 vCPUs (AMD EPYC).", "search for open lines to the bond with the learned potential PET-MAD and D3(BJ) (84 atoms): 670 s on 16 vCPUs (AMD EPYC).", "r²SCAN+rVV10 search for a direct attack in the DFT code, with the learned potential PET-MAD choosing the steps, 2 runs (84 atoms): 315 to 542 s each on 16 vCPUs (AMD EPYC, Intel Xeon).", "search for an intact product with the learned potential PET-MAD and D3(BJ) (84 atoms): 551 s on 16 vCPUs (AMD EPYC)."]}